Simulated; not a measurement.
{"formula": "LaTiNbO6", "space_group": "P-31c", "property": "band gap", "method": {"name": "HSE06, without phonons or spin–orbit coupling, but for the values that name the coupling", "program": "dft"}, "notes": ["HSE06's band edges were sought on its k-mesh, at points where the ground state's bands lie at or near their edges, and where its own levels pointed to a narrower gap. So a place that symmetry doesn't fix is usually taken from those bands, and is only rough.", "Coordinates of k are in the reciprocal axes of the conventional cell."], "structure": {"cell": {"a": 5.216, "c": 10.322}, "sites": [["La", "2b", 0, 0, 0], ["Ti", "2c", "1/3", "2/3", 0.25], ["Nb", "2d", "2/3", "1/3", 0.25], ["O", "12i", 0.0035, 0.3758, 0.1444]], "relaxed_in": "r²SCAN", "starting_structure": "a calculated one from the Alexandria database"}, "values": {"band_gap_eV": 5.05, "gap_type": "indirect", "valence_top_at": "Γ", "conduction_bottom_at": "near k = (0.62, −0.25, 0.13)", "least_direct_gap_eV": 5.12, "least_direct_gap_at": "near k = (0.59, −0.18, 0.12)", "band_gap_with_spin_orbit_eV": 5.04}, "ground_state": {"method": "r²SCAN", "program": "dft", "energy_above_hull_meV_per_atom": 23, "band_gap_eV": 3.87, "magnetic_order": "none"}, "notes_on_the_results": {"notes": ["The gap with spin–orbit coupling is HSE06's, less the 0.01 eV that the coupling takes from the gap in r²SCAN on this structure.", "The remaining notes are on the crystal's structure and ground state.", "The crystal lies 23 meV per atom above another structure of this formula, one from the Materials Project in space group Pna2_1."], "on_the_method": {"known_error": "In our tests on 35 oxides of early transition metals to which it gave over 4 eV, HSE06's gap was always wider than the measured one, mostly an edge of absorption, by 1.0 eV on average."}}, "run_times": {"this_property": ["HSE06 single point with band energies (18 atoms, 32 k-points, bands at 3 k-points): 24 s on 16 vCPUs (AMD EPYC).", "r²SCAN+SOC single point with band energies (18 atoms, 48 k-points, with a search for the band edges over many further k-points): 16 s on 16 vCPUs (AMD EPYC).", "Together these used 11 vCPU-minutes.", "Of these, the runs added for a study of the band edges with spin–orbit coupling (methods run: r²SCAN+SOC) used 4.3 vCPU-minutes.", "A calculation may also rest on runs that weren't added for it."]}}